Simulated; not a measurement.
{"formula": "K2Mn(SO4)2·2H2O", "space_group": "P-1", "property": "band gap and magnetic moments under pressure", "method": {"name": "r²SCAN+U (U = 1.7 eV on Mn), from cells of slightly less and more volume with the shape and atoms relaxed, at 0 K", "program": "dft", "known_error": "In our tests of r²SCAN on nine mostly stiff crystals without moments, the gap's dE/d ln V was on average 1.0 eV from the measured one and its dE/dP 7 meV per GPa, though a soft crystal's error per GPa can be many times that, and those tests say nothing of a magnet's slopes."}, "notes": ["The remaining notes are on the crystal's structure and ground state.", "In our tests on oxides of divalent Mn or Ni, the gap in r²SCAN with a U was mostly too narrow, by up to 1.8 eV.", "r²SCAN+U can choose the wrong magnetic order, or give one to a crystal that really has none."], "caution": "Some of these results are doubtful; see the notes after them.", "values": {"gap_slope_with_pressure_meV_per_GPa": 22.9, "gap_slope_with_log_volume_eV": -0.81, "least_direct_gap_slope_with_log_volume_eV": -2.34, "log_moment_slope_with_log_volume": 0.01, "hydrostatic_bulk_modulus_GPa": 35.2}, "structure": {"cell": {"a": 6.543, "b": 7.312, "c": 10.693, "alpha": 72.76, "beta": 74.07, "gamma": 69.93}, "sites": [["K", "2i", 0.2102, 0.249, 0.0994], ["K", "2i", 0.2635, 0.733, 0.43], ["Mn", "2i", 0.2465, 0.0321, 0.7496], ["H", "2i", 0.1616, 0.4315, 0.7173], ["H", "2i", 0.2638, 0.6563, 0.8612], ["H", "2i", 0.3694, 0.6769, 0.7082], ["H", "2i", 0.3659, 0.3355, 0.7923], ["S", "2i", 0.2559, 0.7748, 0.075], ["S", "2i", 0.2679, 0.2274, 0.4138], ["O", "2i", 0.0746, 0.3693, 0.36], ["O", "2i", 0.1113, 0.8752, 0.1846], ["O", "2i", 0.142, 0.6585, 0.0417], ["O", "2i", 0.1903, 0.1068, 0.5468], ["O", "2i", 0.235, 0.7271, 0.7721], ["O", "2i", 0.2931, 0.3187, 0.729], ["O", "2i", 0.3087, 0.9327, 0.9558], ["O", "2i", 0.3929, 0.087, 0.323], ["O", "2i", 0.4165, 0.3324, 0.4255], ["O", "2i", 0.4646, 0.6446, 0.1184]], "relaxed_in": "r²SCAN+U (U = 1.7 eV on Mn)", "starting_structure": "a measured one from the Crystallography Open Database"}, "ground_state": {"method": "r²SCAN+U", "program": "dft", "energy_above_hull_meV_per_atom": 0, "band_gap_eV": 4.8, "magnetic_order": "antiferromagnetic"}, "notes_on_the_results": {"notes": ["With 2% less and more volume (steps of 0.02 in ln V), and the shape and atoms relaxed, in the same magnetic order, the pressure changes by +0.75 and −0.66 GPa, which is a bulk modulus of 35.2 GPa. Each 1% of volume changes a by 0.36%, b by 0.53% and c by 0.21%, and the angles too.", "The r²SCAN+U gap changes by +15 meV when squeezed and by −17 meV when stretched, so dE/d ln V is −0.81 eV and dE/dP is 22.9 meV per GPa.", "The least direct gap changes by +46 meV when squeezed and by −48 meV when stretched, so its dE/d ln V is −2.34 eV and its dE/dP is 66.5 meV per GPa.", "The integral of the spin density's size, which is 0.26 μB per atom, changes by −0.02% when squeezed and by +0.01% when stretched, so d ln m/d ln V is 0.01.", "A slope of under 1 eV in the volume is within the method's error, so even its sign is unsure."]}, "run_times": {"this_property": ["r²SCAN+U relaxation in a fixed cell, 11 runs (38 atoms, 90 k-points, spin-polarised): from 1.7 min (2 steps) to 4.4 min (7 steps) on 16 vCPUs (AMD EPYC), summing to 34 min.", "r²SCAN+U single point with band energies, 3 runs (38 atoms, 90 k-points, bands at 41 k-points, spin-polarised): 84 to 89 s each on 16 vCPUs (AMD EPYC), summing to 4.3 min.", "Together these used 10 vCPU-hours."]}}